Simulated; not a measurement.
{"formula": "TiAl", "space_group": "P4/mmm", "property": "the elastic constants, and the bulk, shear and Young's moduli", "method": {"name": "small strains, starting from the crystal as relaxed in AM05", "program": "VASP 6.6.1", "run_in": "AM05", "as_run": ["VASP strained the relaxed crystal, in AM05."], "in_general": "The cell is strained slightly along each independent direction, its atoms are relaxed, and the elastic constants are read from the stresses, in the ground state's own method and magnetic order. The moduli are Hill's means for a dense polycrystal at 0 K. They say how a perfect crystal gives at first, and nothing of when it yields or breaks. Our DFT code, VASP or ABINIT gives the forces and stresses, and our own scripts fit the constants to them. Outside our DFT code they also relax the atoms, and they correct VASP's stress for its cutoff."}, "notes": ["VASP strained the relaxed crystal, in AM05."], "structure": {"cell": {"a": 2.797, "c": 4.032}, "sites": [["Ti", "1a", 0, 0, 0], ["Al", "1d", 0.5, 0.5, 0.5]], "relaxed_in": "AM05", "starting_structure": "a calculated one from the Materials Project"}, "values": {"bulk_modulus_in_GPa": 122, "shear_modulus_in_GPa": 73, "Young's_modulus_in_GPa": 182}, "notes_on_the_results": {"notes": ["Elastic constants in GPa (atoms relaxed under strains of about 2%, x along a and y in the plane of a and b): C₁₁ = 213, C₁₂ = 60.9, C₁₃ = 93.4, C₃₃ = 176, C₄₄ = 124, C₆₆ = 40.5.", "A polycrystal, by Hill's mean: bulk modulus 122 GPa, shear modulus 72.7 GPa, Young's modulus 182 GPa, Poisson's ratio 0.25."]}, "run_times": {"this_calculation": ["The learned potential PET-OMat, finite-difference Hessian to precondition DFT's relaxation, 4 runs (2 atoms): 1 s each on 4 vCPUs (AMD EPYC), summing to 4 s.", "VASP, AM05 relaxation in a fixed cell for the elastic constants, 4 runs (2 atoms, 16,820 k-points, 1 step): 86 s to 6.0 min each on 16 vCPUs (AMD EPYC), summing to 15 min.", "Together these used 3.9 vCPU-hours."]}}